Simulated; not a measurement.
{"formula": "SrLa5F17", "space_group": "Cm", "property": "band gap", "method": {"name": "HSE06, without phonons or spin–orbit coupling, but for the values that name the coupling", "program": "dft"}, "structure": {"cell": {"a": 7.11, "b": 12.585, "c": 7.345, "beta": 90.36}, "sites": [["Sr", "2a", -0.0013, 0, -0.0011], ["La", "2a", 0.3422, 0, 0.4693], ["La", "4b", 0.006, 0.3367, 0.9632], ["La", "4b", 0.3191, 0.3262, 0.4651], ["F", "2a", 0.0234, 0, 0.3502], ["F", "2a", 0.2686, 0, 0.783], ["F", "2a", 0.3804, 0, 0.1366], ["F", "2a", 0.6597, 0, 0.8869], ["F", "2a", 0.6791, 0, 0.4496], ["F", "4b", 0.0099, 0.3497, 0.6342], ["F", "4b", 0.1547, 0.163, 0.5162], ["F", "4b", 0.1725, 0.1732, 0.0171], ["F", "4b", 0.2997, 0.3619, 0.147], ["F", "4b", 0.3541, 0.3225, 0.7928], ["F", "4b", 0.4763, 0.1832, 0.3004]], "relaxed_in": "r²SCAN", "starting_structure": "a calculated one from the Alexandria database"}, "values": {"band_gap_eV": 8.88, "gap_type": "direct", "valence_top_at": "Γ", "conduction_bottom_at": "Γ", "least_direct_gap_eV": 8.88, "band_gap_with_spin_orbit_eV": 8.8}, "ground_state": {"method": "r²SCAN", "program": "dft", "energy_above_hull_meV_per_atom": 28, "band_gap_eV": 6.97, "magnetic_order": "none"}, "notes_on_the_results": {"notes": ["The gap with spin–orbit coupling is HSE06's, less the 0.08 eV that the coupling takes from the gap in r²SCAN on this structure."], "on_the_method": {"known_error": "In our tests on 19 halides to which it gave over 6 eV, HSE06 was 2 eV narrower than the measured gap on average."}}, "run_times": {"this_property": ["HSE06 single point with band energies (23 atoms, 3×3×3 k-mesh, bands at 7 k-points): 41 s on 16 vCPUs (AMD EPYC).", "r²SCAN+SOC single point with band energies (23 atoms, 36 k-points, with a search for the band edges over many further k-points): 73 s on 16 vCPUs (AMD EPYC).", "Together these used 30 vCPU-minutes.", "Of these, the runs added for a study of the band edges with spin–orbit coupling (methods run: r²SCAN+SOC) used 19 vCPU-minutes.", "A calculation may also rest on runs that weren't added for it."]}}